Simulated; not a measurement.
{"formula": "RhIrPt2", "space_group": "Pmm2", "property": "optical response and colour of a metal", "method": {"name": "r²SCAN", "program": "dft", "known_error": "In our tests on 21 metals, its reflectance near 633 nm missed the measured one by 4 percentage points in the median, but by 19 to 28 in copper, TiN and AuAl₂, and in an earlier test by 38 in VN."}, "notes": ["The spectrum is that of independent particles, without local fields or spin–orbit coupling. The free electrons' damping isn't calculated, but taken as 0.1 eV. The transitions between bands are smeared by 0.1 eV, and their lifetimes, which would smooth peaks and dips, are left out.", "A reflectance is a flat surface's at normal incidence, and the colour is that of its mirror reflection in daylight. They and ε are means over polarisations. The film is free-standing and has that mean ε, and the sunlight is AM1.5G. The sphere is far smaller than the wavelength, and a value for a range is a mean over photon energy.", "The lowest plasmon is taken as the first energy at which ε₁ rises through zero with an ε₂ under 2, or under 5 if that zero is sharp."], "values": {"unscreened_plasma_energy_of_free_electrons_eV": 6.8, "least_unscreened_plasma_energy_over_polarisations_eV": 6.04, "polarisation_of_plasmon_and_onset": "along c", "lowest_plasmon_eV": null, "interband_onset_eV": null, "reflectance_percent": {"450 nm": 76, "550 nm": 78, "633 nm": 80, "650 nm": 80}, "permittivity_at_633_nm": {"ε1": -30, "ε2": 28}, "interband_ε2": {"0.5 eV": 263, "0.75 eV": 159, "1 eV": 76, "1.25 eV": 52, "1.5 eV": 40, "2 eV": 27, "3 eV": 13, "5 eV": 4.1}, "plasmonic_quality_−ε1/ε2_at_633_nm": 1.1, "colour_CIELAB": {"L*": 91, "a*": 0, "b*": 2, "C*": 2}, "sunlight_absorbed_by_an_opaque_piece_percent": 18, "daylight_through_a_10_nm_film_percent": 12, "width_of_hyperbolic_range_eV": 0.0, "absorption_of_a_small_sphere_in_water_um2_per_um3": {"400 to 700 nm": 7.6, "700 to 1350 nm": 1.5}, "mean_interband_ε2_from_800_to_2500_nm": 109}, "structure": {"cell": {"a": 2.748, "b": 3.865, "c": 5.505}, "sites": [["Rh", "1a", 0, 0, 0], ["Ir", "1d", 0.5, 0.5, 0.2345], ["Pt", "1a", 0, 0, 0.4858], ["Pt", "1d", 0.5, 0.5, 0.7454]], "relaxed_in": "r²SCAN", "starting_structure": "a calculated one from the Alexandria database"}, "ground_state": {"method": "r²SCAN", "program": "dft", "energy_above_hull_meV_per_atom": 36, "magnetic_order": "none"}, "notes_on_the_results": {"notes": ["The free electrons' plasma energy is 6.80 eV (7.1 along a, 6.0 along b and 7.2 along c). The plasmon is given for light polarised along c, where the crystal conducts best. That polarisation's ε₁ first rises through zero at 7.20 eV, but with an ε₂ of 3.1 that is too damped to count as a plasmon. With such a loss a zero counts only if its width is under a fifth of its energy, and this one's width is 4.22 eV. That polarisation has no plasmon up to 24 eV.", "For light polarised along c, the ε₂ of the transitions between bands is already over 1 at 0.3 eV, the lowest energy that is looked at, so no onset is given.", "The absorption of a small sphere of it in water has no strong, clear peak between 0.5 and 5 eV, but rises to 107 μm² per μm³ by 5 eV. The sphere's plasmon needs ε₁ near −3.5 and a small ε₂.", "From 7.77 eV to 8 eV, the highest that is looked at, ε₁ is negative for one polarisation and positive for another, and that is the widest of several such stretches. But to count as hyperbolic it has to be larger in size than ε₂ in both, and no such range is 0.05 eV wide. Within that stretch it comes nearest at 7.91 eV, where ε is −0.09 + 3.8i along a, −0.01 + 3.6i along b and 0.08 + 3.5i along c."]}, "run_times": {"this_property": ["r²SCAN single point with independent-particle optics (4 atoms, 1,008 k-points, 504-point k-mesh for the optics, 76 bands, k·p interpolation between the k-points): 2.2 min on 4 vCPUs (Intel Xeon)."]}}